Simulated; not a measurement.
{"material": "amorphous B₀.₇Sr₀.₃O₁.₃₅ on GaN", "family": "amorphous insulators on GaN and silicon carbide", "design": {"channel": "GaN", "host": "B", "guest": "Sr", "share": 0.3, "nitrogen": 0}, "what": "one periodic stack of amorphous B₀.₇Sr₀.₃O₁.₃₅ and GaN(0001), with two interfaces", "formula": "Ga120Sr16B38H18N120O82", "method": "Quenched from the melt with the learned potential PET-MAD, and partly relaxed in r²SCAN with the channel's inner planes held. The barriers use this stack's line-up, HSE06 edges for the channel, and dielectric-dependent PBE0 edges for the vibrating glass. The channel is two mirrored halves, whose backs are capped with hydrogen and face each other across a gap.", "check_against_measurements": {"summary": "Barriers for holes were compared with 18 photoemission values from three groups, mostly of simple oxides on GaN. A change of insulator within one group's values was 0.63 eV off, against 1.03 eV for predicting no change, but among the metal oxides alone it was hardly better than predicting no change. Barriers for electrons failed the same check (1.6 eV off, no better than no change), and oxynitrides, the interface's own dipole and the other properties are unchecked.", "properties": {"barrier for holes": {"bar": "missed, with an error in a change of 0.63 eV, where 0.5 was allowed and predicting no change gives 1.03", "least_change_taken_as_resolved": "0.65 eV"}}, "failed": {"barrier for electrons": "an error in a change of 1.63 eV, against a bar of 0.50 and 1.60 for predicting no change"}}, "known_limit": "Against 12 measured cases on GaN and SiC, ten of this method's conduction edges were within about 0.8 eV, as often high as low. MgO's was about 3 eV too low, and that of an oxide of Al and Ti 1.5 eV too high. So a change in the barrier for electrons between insulators was no better than predicting none.", "caveats": ["By our own rule, a cell is partly crystallised if its cations' strongest Bragg peak is over half a perfect crystal's. Glassy ones have 0.15 to 0.4 of it, and some lie between.", "The hybrid's gaps of these glasses can miss those of real films by about 2 eV either way. Silica's is 9.9 eV against a measured 8.9 (Afanas'ev and Stesmans, 2000), and MgO's barriers on GaN are 2.3 eV for holes and 0.1 for electrons, against a measured 1.2 and 2.8 (Supardan and colleagues, 2019)."], "quench_ps": 13.8, "partly_crystallised": false, "strongest_bragg_peak_of_the_cations": 0.193, "barriers_ev": {"electrons": 2.198, "holes": 2.577}, "r2scan_gap_at_one_k_point_ev": 2.136, "largest_force_left_ev_angstrom": 0.123, "structure_from_learned_potential": {"lattice_angstrom": [[9.567, 5.524, 0.0], [-9.567, 5.524, 0.0], [0.0, 0.0, 52.2]], "sites_fractional": [["Ga", 0.0052, 0.5019, 0.5355], ["Ga", 0.1633, 0.834, 0.5361], ["Ga", 0.0037, 0.0002, 0.5371], ["Ga", 0.1673, 0.3369, 0.5392], ["Ga", 0.3306, 0.6659, 0.539], ["Ga", 0.3405, 0.1656, 0.539], ["Ga", 0.501, 0.4992, 0.5374], ["Ga", 0.6689, 0.8426, 0.5384], ["Ga", 0.4963, 0.0001, 0.5351], ["Ga", 0.6698, 0.3351, 0.5366], ["Ga", 0.8331, 0.6672, 0.538], ["Ga", 0.8345, 0.1644, 0.5348], ["N", 0.1706, 0.6719, 0.5245], ["N", 0.3292, 0.9997, 0.524], ["N", 0.1735, 0.1714, 0.527], ["N", 0.3361, 0.5018, 0.5258], ["N", 0.498, 0.8319, 0.5257], ["N", 0.5013, 0.3332, 0.525], ["N", 0.666, 0.672, 0.5262], ["N", 0.8373, 0.9985, 0.5245], ["N", 0.6669, 0.1681, 0.5245], ["N", 0.837, 0.5023, 0.5247], ["N", 0.9954, 0.8305, 0.5245], ["N", 0.0009, 0.3311, 0.5242], ["Ga", 0.168, 0.6679, 0.4875], ["Ga", 0.3323, 0.0004, 0.4872], ["Ga", 0.1684, 0.1682, 0.4888], ["Ga", 0.3336, 0.5002, 0.4883], ["Ga", 0.4993, 0.8319, 0.4881], ["Ga", 0.4996, 0.3329, 0.4878], ["Ga", 0.6667, 0.6677, 0.4884], ["Ga", 0.8338, 0.9989, 0.4874], ["Ga", 0.6667, 0.1675, 0.4873], ["Ga", 0.834, 0.5007, 0.4876], ["Ga", 0.9989, 0.8324, 0.4875], ["Ga", 0.0008, 0.333, 0.4874], ["N", 0.0, 0.5, 0.4755], ["N", 0.1667, 0.8333, 0.4755], ["N", 0.0, 0.0, 0.4755], ["N", 0.1667, 0.3333, 0.4755], ["N", 0.3333, 0.6667, 0.4755], ["N", 0.3333, 0.1667, 0.4755], ["N", 0.5, 0.5, 0.4755], ["N", 0.6667, 0.8333, 0.4755], ["N", 0.5, 0.0, 0.4755], ["N", 0.6667, 0.3333, 0.4755], ["N", 0.8333, 0.6667, 0.4755], ["N", 0.8333, 0.1667, 0.4755], ["Ga", 0.0, 0.5, 0.438], ["Ga", 0.1667, 0.8333, 0.438], ["Ga", 0.0, 0.0, 0.438], ["Ga", 0.1667, 0.3333, 0.438], ["Ga", 0.3333, 0.6667, 0.438], ["Ga", 0.3333, 0.1667, 0.438], ["Ga", 0.5, 0.5, 0.438], ["Ga", 0.6667, 0.8333, 0.438], ["Ga", 0.5, 0.0, 0.438], ["Ga", 0.6667, 0.3333, 0.438], ["Ga", 0.8333, 0.6667, 0.438], ["Ga", 0.8333, 0.1667, 0.438], ["N", 0.1667, 0.6667, 0.4257], ["N", 0.3333, 1.0, 0.4257], ["N", 0.1667, 0.1667, 0.4257], ["N", 0.3333, 0.5, 0.4257], ["N", 0.5, 0.8333, 0.4257], ["N", 0.5, 0.3333, 0.4257], ["N", 0.6667, 0.6667, 0.4257], ["N", 0.8333, 1.0, 0.4257], ["N", 0.6667, 0.1667, 0.4257], ["N", 0.8333, 0.5, 0.4257], ["N", 0.0, 0.8333, 0.4257], ["N", 1.0, 0.3333, 0.4257], ["Ga", 0.1667, 0.6667, 0.3882], ["Ga", 0.3333, 1.0, 0.3882], ["Ga", 0.1667, 0.1667, 0.3882], ["Ga", 0.3333, 0.5, 0.3882], ["Ga", 0.5, 0.8333, 0.3882], ["Ga", 0.5, 0.3333, 0.3882], ["Ga", 0.6667, 0.6667, 0.3882], ["Ga", 0.8333, 1.0, 0.3882], ["Ga", 0.6667, 0.1667, 0.3882], ["Ga", 0.8333, 0.5, 0.3882], ["Ga", 0.0, 0.8333, 0.3882], ["Ga", 1.0, 0.3333, 0.3882], ["N", 0.0, 0.5, 0.376], ["N", 0.1667, 0.8333, 0.376], ["N", 0.0, 0.0, 0.376], ["N", 0.1667, 0.3333, 0.376], ["N", 0.3333, 0.6667, 0.376], ["N", 0.3333, 0.1667, 0.376], ["N", 0.5, 0.5, 0.376], ["N", 0.6667, 0.8333, 0.376], ["N", 0.5, 0.0, 0.376], ["N", 0.6667, 0.3333, 0.376], ["N", 0.8333, 0.6667, 0.376], ["N", 0.8333, 0.1667, 0.376], ["Ga", 0.0, 0.5, 0.3385], ["Ga", 0.1667, 0.8333, 0.3385], ["Ga", 0.0, 0.0, 0.3385], ["Ga", 0.1667, 0.3333, 0.3385], ["Ga", 0.3333, 0.6667, 0.3385], ["Ga", 0.3333, 0.1667, 0.3385], ["Ga", 0.5, 0.5, 0.3385], ["Ga", 0.6667, 0.8333, 0.3385], ["Ga", 0.5, 0.0, 0.3385], ["Ga", 0.6667, 0.3333, 0.3385], ["Ga", 0.8333, 0.6667, 0.3385], ["Ga", 0.8333, 0.1667, 0.3385], ["N", 0.1667, 0.6667, 0.3262], ["N", 0.3333, 1.0, 0.3262], ["N", 0.1667, 0.1667, 0.3262], ["N", 0.3333, 0.5, 0.3262], ["N", 0.5, 0.8333, 0.3262], ["N", 0.5, 0.3333, 0.3262], ["N", 0.6667, 0.6667, 0.3262], ["N", 0.8333, 1.0, 0.3262], ["N", 0.6667, 0.1667, 0.3262], ["N", 0.8333, 0.5, 0.3262], ["N", 0.0, 0.8333, 0.3262], ["N", 1.0, 0.3333, 0.3262], ["H", 0.3333, 1.0, 0.3067], ["H", 0.1667, 0.1667, 0.3067], ["H", 0.3333, 0.5, 0.3067], ["H", 0.5, 0.8333, 0.3067], ["H", 0.6667, 0.6667, 0.3067], ["H", 0.6667, 0.1667, 0.3067], ["H", 0.8333, 0.5, 0.3067], ["H", 0.0, 0.8333, 0.3067], ["H", 1.0, 0.3333, 0.3067], ["Ga", 0.0, 0.4981, 0.9983], ["Ga", 0.1702, 0.828, 0.9994], ["Ga", 0.9947, 0.9961, 0.0013], ["Ga", 0.1652, 0.3266, 0.0029], ["Ga", 0.3312, 0.6675, 0.9992], ["Ga", 0.3371, 0.1657, 0.0007], ["Ga", 0.5077, 0.5053, 0.0003], ["Ga", 0.6685, 0.835, 0.9998], ["Ga", 0.504, 0.0019, 0.9996], ["Ga", 0.6649, 0.3285, 0.9988], ["Ga", 0.8283, 0.6643, 0.9996], ["Ga", 0.8337, 0.1667, 0.0028], ["N", 0.1637, 0.6605, 0.0128], ["N", 0.3339, 0.9975, 0.0121], ["N", 0.1658, 0.1613, 0.0125], ["N", 0.3325, 0.4974, 0.0106], ["N", 0.5, 0.8325, 0.0117], ["N", 0.5026, 0.3359, 0.0124], ["N", 0.669, 0.6718, 0.0137], ["N", 0.8334, 0.9996, 0.014], ["N", 0.6686, 0.1671, 0.0134], ["N", 0.8324, 0.4975, 0.0109], ["N", 0.0016, 0.831, 0.0109], ["N", 0.0031, 0.3331, 0.0126], ["Ga", 0.166, 0.6655, 0.0496], ["Ga", 0.3334, 0.9991, 0.0494], ["Ga", 0.1667, 0.1654, 0.0502], ["Ga", 0.3343, 0.5009, 0.0494], ["Ga", 0.5005, 0.8337, 0.0492], ["Ga", 0.5013, 0.3342, 0.0495], ["Ga", 0.6676, 0.668, 0.0501], ["Ga", 0.8328, 0.9992, 0.0505], ["Ga", 0.6662, 0.1668, 0.0501], ["Ga", 0.8331, 0.4993, 0.0488], ["Ga", 0.0003, 0.8322, 0.0491], ["Ga", 0.0002, 0.3341, 0.0502], ["N", 0.0, 0.5, 0.062], ["N", 0.1667, 0.8333, 0.062], ["N", 0.0, 0.0, 0.062], ["N", 0.1667, 0.3333, 0.062], ["N", 0.3333, 0.6667, 0.062], ["N", 0.3333, 0.1667, 0.062], ["N", 0.5, 0.5, 0.062], ["N", 0.6667, 0.8333, 0.062], ["N", 0.5, 0.0, 0.062], ["N", 0.6667, 0.3333, 0.062], ["N", 0.8333, 0.6667, 0.062], ["N", 0.8333, 0.1667, 0.062], ["Ga", 0.0, 0.5, 0.0995], ["Ga", 0.1667, 0.8333, 0.0995], ["Ga", 0.0, 0.0, 0.0995], ["Ga", 0.1667, 0.3333, 0.0995], ["Ga", 0.3333, 0.6667, 0.0995], ["Ga", 0.3333, 0.1667, 0.0995], ["Ga", 0.5, 0.5, 0.0995], ["Ga", 0.6667, 0.8333, 0.0995], ["Ga", 0.5, 0.0, 0.0995], ["Ga", 0.6667, 0.3333, 0.0995], ["Ga", 0.8333, 0.6667, 0.0995], ["Ga", 0.8333, 0.1667, 0.0995], ["N", 0.1667, 0.6667, 0.1118], ["N", 0.3333, 1.0, 0.1118], ["N", 0.1667, 0.1667, 0.1118], ["N", 0.3333, 0.5, 0.1118], ["N", 0.5, 0.8333, 0.1118], ["N", 0.5, 0.3333, 0.1118], ["N", 0.6667, 0.6667, 0.1118], ["N", 0.8333, 1.0, 0.1118], ["N", 0.6667, 0.1667, 0.1118], ["N", 0.8333, 0.5, 0.1118], ["N", 0.0, 0.8333, 0.1118], ["N", 1.0, 0.3333, 0.1118], ["Ga", 0.1667, 0.6667, 0.1493], ["Ga", 0.3333, 1.0, 0.1493], ["Ga", 0.1667, 0.1667, 0.1493], ["Ga", 0.3333, 0.5, 0.1493], ["Ga", 0.5, 0.8333, 0.1493], ["Ga", 0.5, 0.3333, 0.1493], ["Ga", 0.6667, 0.6667, 0.1493], ["Ga", 0.8333, 1.0, 0.1493], ["Ga", 0.6667, 0.1667, 0.1493], ["Ga", 0.8333, 0.5, 0.1493], ["Ga", 0.0, 0.8333, 0.1493], ["Ga", 1.0, 0.3333, 0.1493], ["N", 0.0, 0.5, 0.1615], ["N", 0.1667, 0.8333, 0.1615], ["N", 0.0, 0.0, 0.1615], ["N", 0.1667, 0.3333, 0.1615], ["N", 0.3333, 0.6667, 0.1615], ["N", 0.3333, 0.1667, 0.1615], ["N", 0.5, 0.5, 0.1615], ["N", 0.6667, 0.8333, 0.1615], ["N", 0.5, 0.0, 0.1615], ["N", 0.6667, 0.3333, 0.1615], ["N", 0.8333, 0.6667, 0.1615], ["N", 0.8333, 0.1667, 0.1615], ["Ga", 0.0, 0.5, 0.199], ["Ga", 0.1667, 0.8333, 0.199], ["Ga", 0.0, 0.0, 0.199], ["Ga", 0.1667, 0.3333, 0.199], ["Ga", 0.3333, 0.6667, 0.199], ["Ga", 0.3333, 0.1667, 0.199], ["Ga", 0.5, 0.5, 0.199], ["Ga", 0.6667, 0.8333, 0.199], ["Ga", 0.5, 0.0, 0.199], ["Ga", 0.6667, 0.3333, 0.199], ["Ga", 0.8333, 0.6667, 0.199], ["Ga", 0.8333, 0.1667, 0.199], ["N", 0.1667, 0.6667, 0.2113], ["N", 0.3333, 1.0, 0.2113], ["N", 0.1667, 0.1667, 0.2113], ["N", 0.3333, 0.5, 0.2113], ["N", 0.5, 0.8333, 0.2113], ["N", 0.5, 0.3333, 0.2113], ["N", 0.6667, 0.6667, 0.2113], ["N", 0.8333, 1.0, 0.2113], ["N", 0.6667, 0.1667, 0.2113], ["N", 0.8333, 0.5, 0.2113], ["N", 0.0, 0.8333, 0.2113], ["N", 1.0, 0.3333, 0.2113], ["H", 0.3333, 1.0, 0.2308], ["H", 0.1667, 0.1667, 0.2308], ["H", 0.3333, 0.5, 0.2308], ["H", 0.5, 0.8333, 0.2308], ["H", 0.6667, 0.6667, 0.2308], ["H", 0.6667, 0.1667, 0.2308], ["H", 0.8333, 0.5, 0.2308], ["H", 0.0, 0.8333, 0.2308], ["H", 1.0, 0.3333, 0.2308], ["O", 0.722, 0.2828, 0.6791], ["O", 0.4803, 0.7394, 0.8864], ["B", 0.8261, 0.357, 0.745], ["B", 0.7108, 0.7844, 0.6541], ["Sr", 0.2456, 0.1909, 0.8934], ["Sr", 0.2326, 0.7936, 0.6101], ["Sr", 0.9609, 0.0688, 0.6808], ["O", 0.1048, 0.9993, 0.8636], ["B", 0.6119, 0.8805, 0.8256], ["O", 0.8076, 0.81, 0.6737], ["Sr", 0.7785, 0.0189, 0.7696], ["Sr", 0.6445, 0.3947, 0.9164], ["O", 0.2799, 0.772, 0.9267], ["O", 0.4529, 0.4778, 0.6862], ["O", 0.9579, 0.7604, 0.8829], ["O", 0.8858, 0.4958, 0.7568], ["O", 0.5234, 0.0337, 0.9653], ["O", 0.0303, 0.9939, 0.5716], ["O", 0.2327, 0.6259, 0.6438], ["Sr", 0.5243, 0.6674, 0.6006], ["B", 0.8459, 0.5973, 0.7536], ["O", 0.6468, 0.2921, 0.9644], ["B", 0.0613, 0.0994, 0.7443], ["O", 0.2071, 0.3192, 0.8524], ["B", 0.8717, 0.7657, 0.692], ["O", 0.039, 0.8048, 0.6372], ["O", 0.8843, 0.1624, 0.8085], ["Sr", 0.5342, 0.9352, 0.9194], ["O", 0.8941, 0.5054, 0.9284], ["O", 0.539, 0.4881, 0.573], ["O", 0.1772, 0.7966, 0.965], ["O", 0.5426, 0.154, 0.9274], ["B", 0.7079, 0.021, 0.5826], ["B", 0.6675, 0.616, 0.9531], ["O", 0.1046, 0.0301, 0.9282], ["O", 0.6591, 0.6185, 0.9276], ["O", 0.7727, 0.7996, 0.7465], ["O", 0.5208, 0.4697, 0.8314], ["O", 0.4402, 0.7556, 0.6692], ["O", 0.5401, 0.5573, 0.9667], ["O", 0.6788, 0.0601, 0.6058], ["O", 0.1718, 0.3743, 0.5735], ["O", 0.7028, 0.8779, 0.9653], ["O", 0.6722, 0.6847, 0.6368], ["B", 0.1115, 0.2876, 0.7367], ["B", 0.916, 0.837, 0.7383], ["O", 0.3778, 0.1545, 0.5743], ["Sr", 0.0267, 0.3797, 0.785], ["B", 0.5637, 0.041, 0.6224], ["O", 0.2487, 0.4207, 0.8934], ["O", 0.3773, 0.3287, 0.9306], ["B", 0.2318, 0.5284, 0.6261], ["O", 0.0101, 0.9691, 0.7517], ["Sr", 0.8594, 0.3304, 0.5972], ["B", 0.1628, 0.4987, 0.5799], ["B", 0.4452, 0.7014, 0.8627], ["O", 0.0406, 0.5013, 0.5692], ["B", 0.7026, 0.2498, 0.653], ["Sr", 0.4045, 0.5733, 0.9269], ["O", 0.4794, 0.8847, 0.6302], ["B", 0.0289, 0.8777, 0.8725], ["O", 0.7882, 0.6266, 0.5728], ["B", 0.2187, 0.3363, 0.8281], ["O", 0.4715, 0.3539, 0.6472], ["O", 0.9016, 0.2969, 0.9306], ["O", 0.4625, 0.0775, 0.6101], ["O", 0.5009, 0.3498, 0.8735], ["B", 0.8246, 0.122, 0.8309], ["B", 0.5645, 0.1608, 0.9528], ["Sr", 0.998, 0.7551, 0.9295], ["B", 0.4434, 0.0839, 0.584], ["O", 0.7748, 0.3562, 0.6364], ["O", 0.1681, 0.2211, 0.9575], ["B", 0.2651, 0.4489, 0.8693], ["O", 0.226, 0.3611, 0.8048], ["O", 0.9327, 0.867, 0.711], ["B", 0.5295, 0.8471, 0.6509], ["B", 0.7983, 0.2686, 0.6984], ["O", 0.2991, 0.6342, 0.5742], ["B", 0.6688, 0.6651, 0.7532], ["O", 0.8495, 0.1422, 0.9681], ["O", 0.8091, 0.2517, 0.7594], ["O", 0.3278, 0.6888, 0.9645], ["O", 0.7068, 0.1104, 0.8898], ["O", 0.1526, 0.4191, 0.7349], ["Sr", 0.2907, 0.2499, 0.6129], ["B", 0.5149, 0.4115, 0.8523], ["Sr", 0.458, 0.6035, 0.8016], ["O", 0.9605, 0.9971, 0.9649], ["B", 0.7919, 0.1539, 0.8723], ["O", 0.6818, 0.3772, 0.5719], ["O", 0.8601, 0.193, 0.6988], ["B", 0.8238, 0.993, 0.9574], ["O", 0.1446, 0.8526, 0.571], ["O", 0.7118, 0.566, 0.7576], ["O", 0.7966, 0.6601, 0.9651], ["O", 0.6138, 0.1142, 0.6462], ["O", 0.6683, 0.8842, 0.6536], ["O", 0.8818, 0.2093, 0.8535], ["B", 0.1056, 0.9414, 0.5823], ["B", 0.8658, 0.1768, 0.9419], ["Sr", 0.0454, 0.607, 0.7144], ["O", 0.7028, 0.003, 0.8381], ["O", 0.2751, 0.7326, 0.7422], ["O", 0.1197, 0.1804, 0.7219], ["O", 0.0858, 0.0464, 0.6448], ["O", 0.0039, 0.4611, 0.9646], ["O", 0.8101, 0.135, 0.5694], ["B", 0.0835, 0.9404, 0.6317], ["O", 0.6599, 0.8854, 0.5737], ["B", 0.0799, 0.0834, 0.9486], ["O", 0.8798, 0.651, 0.6904], ["B", 0.4612, 0.4168, 0.6664], ["Sr", 0.3897, 0.5972, 0.7171], ["B", 0.6706, 0.4967, 0.5736], ["Sr", 0.8214, 0.5877, 0.6462], ["B", 0.2613, 0.7535, 0.9519], ["O", 0.1562, 0.9835, 0.607], ["O", 0.5357, 0.6315, 0.7559], ["O", 0.3246, 0.4865, 0.6255], ["O", 0.0493, 0.1999, 0.7591], ["B", 0.3112, 0.2503, 0.9507], ["O", 0.1311, 0.4999, 0.6078], ["O", 0.5063, 0.7724, 0.8395], ["O", 0.621, 0.8597, 0.8006], ["B", 0.932, 0.4282, 0.9418], ["O", 0.9474, 0.7263, 0.7455], ["O", 0.8348, 0.0484, 0.9315], ["O", 0.3572, 0.1842, 0.9663], ["B", 0.2955, 0.6639, 0.6677], ["O", 0.2453, 0.6253, 0.7858], ["O", 0.8193, 0.366, 0.7189], ["O", 0.482, 0.0067, 0.5695], ["O", 0.3313, 0.5668, 0.8547], ["B", 0.2621, 0.6851, 0.7644], ["O", 0.2235, 0.6155, 0.689]]}, "structure_after_r2scan": {"lattice_angstrom": [[9.567, 5.524, 0.0], [-9.567, 5.524, 0.0], [0.0, 0.0, 52.2]], "sites_fractional": [["Ga", 0.0043, 0.5014, 0.5361], ["Ga", 0.1629, 0.833, 0.5362], ["Ga", 0.0033, 0.9988, 0.5375], ["Ga", 0.1658, 0.335, 0.5385], ["Ga", 0.3302, 0.6642, 0.5392], ["Ga", 0.339, 0.165, 0.5386], ["Ga", 0.5007, 0.4981, 0.5374], ["Ga", 0.6677, 0.8409, 0.5387], ["Ga", 0.494, 0.9978, 0.5355], ["Ga", 0.6692, 0.334, 0.5366], ["Ga", 0.8331, 0.6666, 0.5379], ["Ga", 0.8326, 0.1625, 0.5352], ["N", 0.1703, 0.6705, 0.5247], ["N", 0.3285, 0.9988, 0.5239], ["N", 0.1719, 0.1695, 0.5268], ["N", 0.336, 0.5007, 0.5258], ["N", 0.4975, 0.8309, 0.5258], ["N", 0.5012, 0.3327, 0.525], ["N", 0.6658, 0.671, 0.5264], ["N", 0.8366, 0.9972, 0.5249], ["N", 0.6648, 0.166, 0.5248], ["N", 0.8363, 0.5015, 0.5249], ["N", 0.9952, 0.8298, 0.5245], ["N", 0.9983, 0.3301, 0.5244], ["Ga", 0.168, 0.6678, 0.4877], ["Ga", 0.3323, 0.0002, 0.4872], ["Ga", 0.168, 0.1677, 0.4887], ["Ga", 0.3338, 0.5004, 0.4883], ["Ga", 0.4992, 0.8319, 0.4882], ["Ga", 0.4996, 0.333, 0.4878], ["Ga", 0.6667, 0.6678, 0.4884], ["Ga", 0.8338, 0.9988, 0.4876], ["Ga", 0.6664, 0.1672, 0.4874], ["Ga", 0.8342, 0.5007, 0.4877], ["Ga", 0.9989, 0.8325, 0.4875], ["Ga", 0.0003, 0.333, 0.4875], ["N", 0.0, 0.5, 0.4755], ["N", 0.1667, 0.8333, 0.4755], ["N", 0.0, 0.0, 0.4755], ["N", 0.1667, 0.3333, 0.4755], ["N", 0.3333, 0.6667, 0.4755], ["N", 0.3333, 0.1667, 0.4755], ["N", 0.5, 0.5, 0.4755], ["N", 0.6667, 0.8333, 0.4755], ["N", 0.5, 0.0, 0.4755], ["N", 0.6667, 0.3333, 0.4755], ["N", 0.8333, 0.6667, 0.4755], ["N", 0.8333, 0.1667, 0.4755], ["Ga", 0.0, 0.5, 0.438], ["Ga", 0.1667, 0.8333, 0.438], ["Ga", 0.0, 0.0, 0.438], ["Ga", 0.1667, 0.3333, 0.438], ["Ga", 0.3333, 0.6667, 0.438], ["Ga", 0.3333, 0.1667, 0.438], ["Ga", 0.5, 0.5, 0.438], ["Ga", 0.6667, 0.8333, 0.438], ["Ga", 0.5, 0.0, 0.438], ["Ga", 0.6667, 0.3333, 0.438], ["Ga", 0.8333, 0.6667, 0.438], ["Ga", 0.8333, 0.1667, 0.438], ["N", 0.1667, 0.6667, 0.4257], ["N", 0.3333, 1.0, 0.4257], ["N", 0.1667, 0.1667, 0.4257], ["N", 0.3333, 0.5, 0.4257], ["N", 0.5, 0.8333, 0.4257], ["N", 0.5, 0.3333, 0.4257], ["N", 0.6667, 0.6667, 0.4257], ["N", 0.8333, 1.0, 0.4257], ["N", 0.6667, 0.1667, 0.4257], ["N", 0.8333, 0.5, 0.4257], ["N", 0.0, 0.8333, 0.4257], ["N", 1.0, 0.3333, 0.4257], ["Ga", 0.1667, 0.6667, 0.3882], ["Ga", 0.3333, 1.0, 0.3882], ["Ga", 0.1667, 0.1667, 0.3882], ["Ga", 0.3333, 0.5, 0.3882], ["Ga", 0.5, 0.8333, 0.3882], ["Ga", 0.5, 0.3333, 0.3882], ["Ga", 0.6667, 0.6667, 0.3882], ["Ga", 0.8333, 1.0, 0.3882], ["Ga", 0.6667, 0.1667, 0.3882], ["Ga", 0.8333, 0.5, 0.3882], ["Ga", 0.0, 0.8333, 0.3882], ["Ga", 1.0, 0.3333, 0.3882], ["N", 0.0, 0.5, 0.376], ["N", 0.1667, 0.8333, 0.376], ["N", 0.0, 0.0, 0.376], ["N", 0.1667, 0.3333, 0.376], ["N", 0.3333, 0.6667, 0.376], ["N", 0.3333, 0.1667, 0.376], ["N", 0.5, 0.5, 0.376], ["N", 0.6667, 0.8333, 0.376], ["N", 0.5, 0.0, 0.376], ["N", 0.6667, 0.3333, 0.376], ["N", 0.8333, 0.6667, 0.376], ["N", 0.8333, 0.1667, 0.376], ["Ga", 0.0, 0.5, 0.3385], ["Ga", 0.1667, 0.8333, 0.3385], ["Ga", 0.0, 0.0, 0.3385], ["Ga", 0.1667, 0.3333, 0.3385], ["Ga", 0.3333, 0.6667, 0.3385], ["Ga", 0.3333, 0.1667, 0.3385], ["Ga", 0.5, 0.5, 0.3385], ["Ga", 0.6667, 0.8333, 0.3385], ["Ga", 0.5, 0.0, 0.3385], ["Ga", 0.6667, 0.3333, 0.3385], ["Ga", 0.8333, 0.6667, 0.3385], ["Ga", 0.8333, 0.1667, 0.3385], ["N", 0.1667, 0.6667, 0.3262], ["N", 0.3333, 1.0, 0.3262], ["N", 0.1667, 0.1667, 0.3262], ["N", 0.3333, 0.5, 0.3262], ["N", 0.5, 0.8333, 0.3262], ["N", 0.5, 0.3333, 0.3262], ["N", 0.6667, 0.6667, 0.3262], ["N", 0.8333, 1.0, 0.3262], ["N", 0.6667, 0.1667, 0.3262], ["N", 0.8333, 0.5, 0.3262], ["N", 0.0, 0.8333, 0.3262], ["N", 1.0, 0.3333, 0.3262], ["H", 0.3333, 1.0, 0.3067], ["H", 0.1667, 0.1667, 0.3067], ["H", 0.3333, 0.5, 0.3067], ["H", 0.5, 0.8333, 0.3067], ["H", 0.6667, 0.6667, 0.3067], ["H", 0.6667, 0.1667, 0.3067], ["H", 0.8333, 0.5, 0.3067], ["H", 0.0, 0.8333, 0.3067], ["H", 1.0, 0.3333, 0.3067], ["Ga", 0.9994, 0.4988, 0.9989], ["Ga", 0.1699, 0.8302, 0.9992], ["Ga", 0.9932, 0.9986, 0.0018], ["Ga", 0.1643, 0.3243, 0.9995], ["Ga", 0.3299, 0.6683, 0.9994], ["Ga", 0.3347, 0.1674, 0.0017], ["Ga", 0.5085, 0.5088, 0.0002], ["Ga", 0.6672, 0.8365, 0.9999], ["Ga", 0.5032, 0.0047, 0.9988], ["Ga", 0.6634, 0.331, 0.9988], ["Ga", 0.8293, 0.6666, 0.0004], ["Ga", 0.8331, 0.1699, 0.0035], ["N", 0.163, 0.6628, 0.0128], ["N", 0.3339, 0.9993, 0.0121], ["N", 0.1636, 0.162, 0.013], ["N", 0.3312, 0.4973, 0.0099], ["N", 0.4992, 0.8353, 0.0115], ["N", 0.5019, 0.3384, 0.0126], ["N", 0.6696, 0.6744, 0.014], ["N", 0.8318, 0.0016, 0.0141], ["N", 0.6667, 0.169, 0.0132], ["N", 0.8317, 0.4986, 0.0112], ["N", 0.0019, 0.834, 0.0109], ["N", 0.005, 0.3344, 0.0123], ["Ga", 0.166, 0.6659, 0.0496], ["Ga", 0.3335, 0.9993, 0.0494], ["Ga", 0.1663, 0.1663, 0.0502], ["Ga", 0.3331, 0.4998, 0.0488], ["Ga", 0.5003, 0.8342, 0.0491], ["Ga", 0.5013, 0.3348, 0.0496], ["Ga", 0.6673, 0.6681, 0.0503], ["Ga", 0.8325, 0.9993, 0.0506], ["Ga", 0.6656, 0.1669, 0.05], ["Ga", 0.8329, 0.4993, 0.049], ["Ga", 0.0007, 0.8331, 0.0492], ["Ga", 0.0016, 0.3344, 0.0498], ["N", 0.0, 0.5, 0.062], ["N", 0.1667, 0.8333, 0.062], ["N", 0.0, 0.0, 0.062], ["N", 0.1667, 0.3333, 0.062], ["N", 0.3333, 0.6667, 0.062], ["N", 0.3333, 0.1667, 0.062], ["N", 0.5, 0.5, 0.062], ["N", 0.6667, 0.8333, 0.062], ["N", 0.5, 0.0, 0.062], ["N", 0.6667, 0.3333, 0.062], ["N", 0.8333, 0.6667, 0.062], ["N", 0.8333, 0.1667, 0.062], ["Ga", 0.0, 0.5, 0.0995], ["Ga", 0.1667, 0.8333, 0.0995], ["Ga", 0.0, 0.0, 0.0995], ["Ga", 0.1667, 0.3333, 0.0995], ["Ga", 0.3333, 0.6667, 0.0995], ["Ga", 0.3333, 0.1667, 0.0995], ["Ga", 0.5, 0.5, 0.0995], ["Ga", 0.6667, 0.8333, 0.0995], ["Ga", 0.5, 0.0, 0.0995], ["Ga", 0.6667, 0.3333, 0.0995], ["Ga", 0.8333, 0.6667, 0.0995], ["Ga", 0.8333, 0.1667, 0.0995], ["N", 0.1667, 0.6667, 0.1118], ["N", 0.3333, 1.0, 0.1118], ["N", 0.1667, 0.1667, 0.1118], ["N", 0.3333, 0.5, 0.1118], ["N", 0.5, 0.8333, 0.1118], ["N", 0.5, 0.3333, 0.1118], ["N", 0.6667, 0.6667, 0.1118], ["N", 0.8333, 1.0, 0.1118], ["N", 0.6667, 0.1667, 0.1118], ["N", 0.8333, 0.5, 0.1118], ["N", 0.0, 0.8333, 0.1118], ["N", 1.0, 0.3333, 0.1118], ["Ga", 0.1667, 0.6667, 0.1493], ["Ga", 0.3333, 1.0, 0.1493], ["Ga", 0.1667, 0.1667, 0.1493], ["Ga", 0.3333, 0.5, 0.1493], ["Ga", 0.5, 0.8333, 0.1493], ["Ga", 0.5, 0.3333, 0.1493], ["Ga", 0.6667, 0.6667, 0.1493], ["Ga", 0.8333, 1.0, 0.1493], ["Ga", 0.6667, 0.1667, 0.1493], ["Ga", 0.8333, 0.5, 0.1493], ["Ga", 0.0, 0.8333, 0.1493], ["Ga", 1.0, 0.3333, 0.1493], ["N", 0.0, 0.5, 0.1615], ["N", 0.1667, 0.8333, 0.1615], ["N", 0.0, 0.0, 0.1615], ["N", 0.1667, 0.3333, 0.1615], ["N", 0.3333, 0.6667, 0.1615], ["N", 0.3333, 0.1667, 0.1615], ["N", 0.5, 0.5, 0.1615], ["N", 0.6667, 0.8333, 0.1615], ["N", 0.5, 0.0, 0.1615], ["N", 0.6667, 0.3333, 0.1615], ["N", 0.8333, 0.6667, 0.1615], ["N", 0.8333, 0.1667, 0.1615], ["Ga", 0.0, 0.5, 0.199], ["Ga", 0.1667, 0.8333, 0.199], ["Ga", 0.0, 0.0, 0.199], ["Ga", 0.1667, 0.3333, 0.199], ["Ga", 0.3333, 0.6667, 0.199], ["Ga", 0.3333, 0.1667, 0.199], ["Ga", 0.5, 0.5, 0.199], ["Ga", 0.6667, 0.8333, 0.199], ["Ga", 0.5, 0.0, 0.199], ["Ga", 0.6667, 0.3333, 0.199], ["Ga", 0.8333, 0.6667, 0.199], ["Ga", 0.8333, 0.1667, 0.199], ["N", 0.1667, 0.6667, 0.2113], ["N", 0.3333, 1.0, 0.2113], ["N", 0.1667, 0.1667, 0.2113], ["N", 0.3333, 0.5, 0.2113], ["N", 0.5, 0.8333, 0.2113], ["N", 0.5, 0.3333, 0.2113], ["N", 0.6667, 0.6667, 0.2113], ["N", 0.8333, 1.0, 0.2113], ["N", 0.6667, 0.1667, 0.2113], ["N", 0.8333, 0.5, 0.2113], ["N", 0.0, 0.8333, 0.2113], ["N", 1.0, 0.3333, 0.2113], ["H", 0.3333, 1.0, 0.2308], ["H", 0.1667, 0.1667, 0.2308], ["H", 0.3333, 0.5, 0.2308], ["H", 0.5, 0.8333, 0.2308], ["H", 0.6667, 0.6667, 0.2308], ["H", 0.6667, 0.1667, 0.2308], ["H", 0.8333, 0.5, 0.2308], ["H", 0.0, 0.8333, 0.2308], ["H", 1.0, 0.3333, 0.2308], ["O", 0.7355, 0.2835, 0.6787], ["O", 0.4931, 0.7684, 0.8872], ["B", 0.8385, 0.3667, 0.7431], ["B", 0.713, 0.8075, 0.655], ["Sr", 0.2706, 0.2208, 0.8962], ["Sr", 0.2216, 0.7706, 0.6085], ["Sr", 0.008, 0.0954, 0.6828], ["O", 0.1709, 0.0299, 0.865], ["B", 0.6203, 0.901, 0.8273], ["O", 0.8164, 0.8458, 0.6741], ["Sr", 0.783, 0.0275, 0.7701], ["Sr", 0.6581, 0.4057, 0.9162], ["O", 0.2953, 0.7901, 0.9271], ["O", 0.4455, 0.4888, 0.6857], ["O", 0.0008, 0.7953, 0.8836], ["O", 0.8843, 0.5017, 0.7554], ["O", 0.5135, 0.0429, 0.9644], ["O", 0.0281, 0.9891, 0.5721], ["O", 0.2413, 0.6128, 0.6435], ["Sr", 0.5223, 0.6612, 0.6014], ["B", 0.8426, 0.6016, 0.7531], ["O", 0.6367, 0.2999, 0.9642], ["B", 0.064, 0.1029, 0.7477], ["O", 0.2016, 0.3416, 0.8552], ["B", 0.8682, 0.7841, 0.6912], ["O", 0.0459, 0.7968, 0.6383], ["O", 0.8772, 0.1769, 0.8087], ["Sr", 0.5275, 0.9675, 0.9157], ["O", 0.9053, 0.5269, 0.9285], ["O", 0.542, 0.4889, 0.5732], ["O", 0.1774, 0.8035, 0.9646], ["O", 0.509, 0.166, 0.9279], ["B", 0.7014, 0.0153, 0.583], ["B", 0.6785, 0.6271, 0.9535], ["O", 0.1107, 0.0707, 0.9296], ["O", 0.6752, 0.6319, 0.9279], ["O", 0.7667, 0.8011, 0.744], ["O", 0.5251, 0.4881, 0.8309], ["O", 0.4293, 0.7644, 0.6706], ["O", 0.5514, 0.5703, 0.967], ["O", 0.6718, 0.0543, 0.6063], ["O", 0.1633, 0.3699, 0.5725], ["O", 0.6983, 0.882, 0.9654], ["O", 0.6774, 0.7051, 0.6382], ["B", 0.1316, 0.295, 0.7418], ["B", 0.9123, 0.8416, 0.7379], ["O", 0.3762, 0.1529, 0.5737], ["Sr", 0.025, 0.3952, 0.7856], ["B", 0.5591, 0.0443, 0.6226], ["O", 0.2625, 0.4469, 0.896], ["O", 0.374, 0.3548, 0.9343], ["B", 0.2318, 0.5101, 0.6263], ["O", 0.9985, 0.9691, 0.7534], ["Sr", 0.8639, 0.3261, 0.5974], ["B", 0.1613, 0.4942, 0.5798], ["B", 0.454, 0.7236, 0.864], ["O", 0.0416, 0.5067, 0.57], ["B", 0.71, 0.2537, 0.6526], ["Sr", 0.4252, 0.6041, 0.9284], ["O", 0.4665, 0.8906, 0.6312], ["B", 0.0843, 0.9108, 0.8736], ["O", 0.7912, 0.6254, 0.573], ["B", 0.2127, 0.3584, 0.8309], ["O", 0.5213, 0.3949, 0.6488], ["O", 0.878, 0.3026, 0.9311], ["O", 0.4653, 0.0888, 0.6097], ["O", 0.5124, 0.3879, 0.8747], ["B", 0.8123, 0.148, 0.8307], ["B", 0.5435, 0.1701, 0.9529], ["Sr", 0.9956, 0.7751, 0.9307], ["B", 0.4399, 0.0817, 0.5836], ["O", 0.7831, 0.3603, 0.6361], ["O", 0.165, 0.247, 0.962], ["B", 0.2718, 0.4728, 0.8719], ["O", 0.2217, 0.384, 0.8076], ["O", 0.9436, 0.8792, 0.7109], ["B", 0.5181, 0.854, 0.652], ["B", 0.8225, 0.2794, 0.6969], ["O", 0.2998, 0.6302, 0.5746], ["B", 0.6659, 0.6702, 0.753], ["O", 0.8348, 0.1471, 0.9683], ["O", 0.8202, 0.2605, 0.7574], ["O", 0.3242, 0.6924, 0.9648], ["O", 0.685, 0.2135, 0.8859], ["O", 0.1765, 0.427, 0.7405], ["Sr", 0.3247, 0.2355, 0.6172], ["B", 0.5227, 0.4397, 0.8527], ["Sr", 0.4573, 0.6235, 0.8026], ["O", 0.9563, 0.0152, 0.9651], ["B", 0.7682, 0.2341, 0.8685], ["O", 0.6827, 0.3753, 0.5721], ["O", 0.8892, 0.2086, 0.6971], ["B", 0.8131, 0.002, 0.9575], ["O", 0.1432, 0.8489, 0.5712], ["O", 0.7093, 0.5715, 0.7579], ["O", 0.8065, 0.6726, 0.9659], ["O", 0.6114, 0.121, 0.646], ["O", 0.6563, 0.8946, 0.6548], ["O", 0.8532, 0.2602, 0.8493], ["B", 0.1036, 0.9367, 0.5826], ["B", 0.8465, 0.1831, 0.9423], ["Sr", 0.0412, 0.6333, 0.711], ["O", 0.703, 0.0257, 0.8403], ["O", 0.2632, 0.7361, 0.7411], ["O", 0.1379, 0.1882, 0.7267], ["O", 0.1242, 0.0455, 0.6483], ["O", 0.9984, 0.4636, 0.965], ["O", 0.8023, 0.1296, 0.5697], ["B", 0.0986, 0.9346, 0.6335], ["O", 0.655, 0.8797, 0.5743], ["B", 0.0773, 0.1106, 0.9507], ["O", 0.8571, 0.6598, 0.6891], ["B", 0.4827, 0.4442, 0.6669], ["Sr", 0.3873, 0.6077, 0.718], ["B", 0.6731, 0.4959, 0.5737], ["Sr", 0.8104, 0.5866, 0.6449], ["B", 0.2657, 0.7637, 0.9519], ["O", 0.1536, 0.976, 0.6076], ["O", 0.5348, 0.6406, 0.757], ["O", 0.3185, 0.4602, 0.6257], ["O", 0.0557, 0.2033, 0.7631], ["B", 0.3098, 0.2702, 0.9534], ["O", 0.1327, 0.491, 0.608], ["O", 0.5137, 0.7903, 0.8405], ["O", 0.6337, 0.8795, 0.8025], ["B", 0.9292, 0.4402, 0.9423], ["O", 0.9435, 0.7314, 0.7451], ["O", 0.8152, 0.0561, 0.9313], ["O", 0.3453, 0.1897, 0.9673], ["B", 0.2903, 0.658, 0.668], ["O", 0.2421, 0.6443, 0.786], ["O", 0.8435, 0.3798, 0.717], ["O", 0.472, 0.9964, 0.5701], ["O", 0.3396, 0.5886, 0.8567], ["B", 0.2533, 0.6952, 0.7639], ["O", 0.2117, 0.606, 0.6887]]}, "definitions": "The barrier for holes is the channel's valence edge less the insulator's, and that for electrons is the insulator's conduction edge less the channel's. By our own rule, the glass's valence edge passes over one filled level for every 20 anions, which in oxides usually puts it 0.2 to 0.7 eV under the highest, and with nitrogen can put it further. Its conduction edge passes over up to as many empty levels that are spread over fewer than ten atoms.", "run_times": ["r²SCAN and HSE06 on the channel's crystal (4 atoms): 11 s on 16 vCPUs (Intel Xeon).", "melt, quench and vibrations of the glass with PET-MAD, 6 runs (122 atoms): 3,415 to 3,608 s each on 4 vCPUs (AMD EPYC).", "r²SCAN relaxation of the glass in the DFT code, 6 runs (122 atoms): 306 to 1,105 s each on 16 vCPUs (AMD EPYC, Intel Xeon).", "levels of the glass in the DFT code, once with HSE06 and twice with dielectric-dependent PBE0, 6 runs (122 atoms): 267 to 363 s each on 16 vCPUs (AMD EPYC).", "melt and quench of the insulator on the channel with PET-MAD, 10 runs (304 atoms): 1,252 to 2,907 s each on 16 vCPUs (AMD EPYC).", "r²SCAN relaxation of the stack in the DFT code, 10 runs (394 atoms): 636 to 1,874 s each on 16 vCPUs (Intel Xeon)."]}